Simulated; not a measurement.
{"series": "Ions by the loss of NH2 from Sn(NH2)ₙ, in the gas", "what_changes": "the number of NH2 ligands, n", "about": "These values are gathered from the members' own records, and the series may have further members that aren't given here. A pair of members is compared in the methods that have both. The methods disagree on it if two put it in opposite orders, each by more than any stated margin, and it's otherwise too close to tell if one is within that margin. Signs are counted likewise. A percentage is null where the mean size is within the margin. Agreement between methods doesn't show that they're right.", "quantities": [{"quantity": "the threshold at 0 K of dissociative attachment, with the electron on what is lost, in eV", "methods_and_checks": ["A threshold is the least energy that an electron has to bring for the parts at rest, with no barrier or resonance calculated, and a negative one means that the step gives out energy. Single points in PySCF, in a triple-zeta basis with diffuse functions (quadruple zeta for CCSD(T)), on ωB97X-D3(BJ) structures, with a shared spin–orbit shift and, unless the value is vertical, zero-point energy. A member may never have been made. Each ion has the lowest form that any start reached. Other isomers weren't searched for, and may lie lower. Thresholds of attachment aren't checked against measurements."], "members": [{"member": "e⁻ + Sn(NH2) → Sn + NH2⁻", "note": "One determinant may give only part of the spin–orbit lowering of the free Sn, so thresholds that produce it may be too high.", "ωB97M-V": 2.35, "PBE0-D3(BJ)": 2.43, "r²SCAN-D4": 2.44, "B2GP-PLYP-D3(BJ)": 2.38, "CCSD(T)": 2.29}, {"member": "e⁻ + Sn(NH2)2 → Sn(NH2) + NH2⁻", "ωB97M-V": 2.55, "PBE0-D3(BJ)": 2.58, "r²SCAN-D4": 2.55, "B2GP-PLYP-D3(BJ)": 2.56, "CCSD(T)": 2.51}, {"member": "e⁻ + Sn(NH2)3 → Sn(NH2)2 + NH2⁻", "ωB97M-V": 0.55, "PBE0-D3(BJ)": 0.72, "r²SCAN-D4": 0.74, "B2GP-PLYP-D3(BJ)": 0.51, "CCSD(T)": 0.49}, {"member": "e⁻ + Sn(NH2)4 → Sn(NH2)3 + NH2⁻", "ωB97M-V": 2.47, "PBE0-D3(BJ)": 2.42, "r²SCAN-D4": 2.25, "B2GP-PLYP-D3(BJ)": 2.44, "CCSD(T)": 2.49}], "agreement": {"margin": 0.05, "all methods": {"on_each_member's_sign": {"agree": 4, "disagree": 0}, "on_each_pair's_order": {"agree": 4, "disagree": 1, "too_close_to_tell": 1}}, "PBE0-D3(BJ) against ωB97M-V": {"on_each_member's_sign": {"agree": 4, "disagree": 0}, "on_each_pair's_order": {"agree": 5, "disagree": 0, "too_close_to_tell": 1}, "mean_difference": 0.0575, "mean_absolute_difference_as_percent_of_the_mean_size": 4.2, "mean_absolute_difference_in_changes_between_members_as_percent_of_their_mean_size": 11.6}, "r²SCAN-D4 against ωB97M-V": {"on_each_member's_sign": {"agree": 4, "disagree": 0}, "on_each_pair's_order": {"agree": 5, "disagree": 1}, "mean_difference": 0.015, "mean_absolute_difference_as_percent_of_the_mean_size": 6.3, "mean_absolute_difference_in_changes_between_members_as_percent_of_their_mean_size": 21.6}, "B2GP-PLYP-D3(BJ) against ωB97M-V": {"on_each_member's_sign": {"agree": 4, "disagree": 0}, "on_each_pair's_order": {"agree": 6, "disagree": 0}, "mean_difference": -0.0075, "mean_absolute_difference_as_percent_of_the_mean_size": 1.4, "mean_absolute_difference_in_changes_between_members_as_percent_of_their_mean_size": 4.1}, "CCSD(T) against ωB97M-V": {"on_each_member's_sign": {"agree": 4, "disagree": 0}, "on_each_pair's_order": {"agree": 5, "disagree": 0, "too_close_to_tell": 1}, "mean_difference": -0.035, "mean_absolute_difference_as_percent_of_the_mean_size": 2.3, "mean_absolute_difference_in_changes_between_members_as_percent_of_their_mean_size": 4.2}}}, {"quantity": "the threshold at 0 K of dissociative ionisation, in eV", "methods_and_checks": ["A threshold is the least energy that an electron has to bring for the parts at rest, with no barrier or resonance calculated, and a negative one means that the step gives out energy. Single points in PySCF, in a triple-zeta basis with diffuse functions (quadruple zeta for CCSD(T)), on ωB97X-D3(BJ) structures, with a shared spin–orbit shift and, unless the value is vertical, zero-point energy. A member may never have been made. Each ion has the lowest form that any start reached. Other isomers weren't searched for, and may lie lower. The check that follows covers only the members that are marked as within it. On 16 measured thresholds of dissociative ionisation (of halomethanes, three hydrides and three carbonyls), ωB97M-V is off by a mean of 0.25 eV (2.1%), which passes the limit of 3% that was set beforehand, as do its trends."], "members": [{"member": "e⁻ + Sn(NH2) → Sn⁺ + NH2 + 2 e⁻", "ωB97M-V": 10.06, "PBE0-D3(BJ)": 10.13, "r²SCAN-D4": 10.22, "B2GP-PLYP-D3(BJ)": 10.09, "CCSD(T)": 10.14}, {"member": "e⁻ + Sn(NH2)2 → Sn(NH2)⁺ + NH2 + 2 e⁻", "ωB97M-V": 9.8, "PBE0-D3(BJ)": 9.75, "r²SCAN-D4": 9.78, "B2GP-PLYP-D3(BJ)": 9.77, "CCSD(T)": 9.84}, {"member": "e⁻ + Sn(NH2)3 → Sn(NH2)2⁺ + NH2 + 2 e⁻", "ωB97M-V": 9.71, "PBE0-D3(BJ)": 9.62, "r²SCAN-D4": 9.58, "B2GP-PLYP-D3(BJ)": 9.6, "CCSD(T)": 9.74}, {"member": "e⁻ + Sn(NH2)4 → Sn(NH2)3⁺ + NH2 + 2 e⁻", "note": "Sn(NH2)3⁺ keeps 2 imaginary modes, of up to 77i cm⁻¹, which pushing the atoms that way didn't remove.", "ωB97M-V": 9.7, "PBE0-D3(BJ)": 9.58, "r²SCAN-D4": 9.57, "B2GP-PLYP-D3(BJ)": 9.67, "CCSD(T)": 9.8}], "agreement": {"margin": 0.05, "all methods": {"on_each_member's_sign": {"agree": 4, "disagree": 0}, "on_each_pair's_order": {"agree": 4, "disagree": 0, "too_close_to_tell": 2}}, "PBE0-D3(BJ) against ωB97M-V": {"on_each_member's_sign": {"agree": 4, "disagree": 0}, "on_each_pair's_order": {"agree": 5, "disagree": 0, "too_close_to_tell": 1}, "mean_difference": -0.0475, "mean_absolute_difference_as_percent_of_the_mean_size": 0.8, "mean_absolute_difference_in_changes_between_members_as_percent_of_their_mean_size": 52.1}, "r²SCAN-D4 against ωB97M-V": {"on_each_member's_sign": {"agree": 4, "disagree": 0}, "on_each_pair's_order": {"agree": 5, "disagree": 0, "too_close_to_tell": 1}, "mean_difference": -0.03, "mean_absolute_difference_as_percent_of_the_mean_size": 1.1, "mean_absolute_difference_in_changes_between_members_as_percent_of_their_mean_size": 83.8}, "B2GP-PLYP-D3(BJ) against ωB97M-V": {"on_each_member's_sign": {"agree": 4, "disagree": 0}, "on_each_pair's_order": {"agree": 5, "disagree": 0, "too_close_to_tell": 1}, "mean_difference": -0.035, "mean_absolute_difference_as_percent_of_the_mean_size": 0.5, "mean_absolute_difference_in_changes_between_members_as_percent_of_their_mean_size": 35.9}, "CCSD(T) against ωB97M-V": {"on_each_member's_sign": {"agree": 4, "disagree": 0}, "on_each_pair's_order": {"agree": 4, "disagree": 0, "too_close_to_tell": 2}, "mean_difference": 0.0625, "mean_absolute_difference_as_percent_of_the_mean_size": 0.6, "mean_absolute_difference_in_changes_between_members_as_percent_of_their_mean_size": 21.4}}}, {"quantity": "the threshold at 0 K of dissociative attachment, with the electron on what remains, in eV", "methods_and_checks": ["A threshold is the least energy that an electron has to bring for the parts at rest, with no barrier or resonance calculated, and a negative one means that the step gives out energy. Single points in PySCF, in a triple-zeta basis with diffuse functions (quadruple zeta for CCSD(T)), on ωB97X-D3(BJ) structures, with a shared spin–orbit shift and, unless the value is vertical, zero-point energy. A member may never have been made. Each ion has the lowest form that any start reached. Other isomers weren't searched for, and may lie lower. Thresholds of attachment aren't checked against measurements."], "members": [{"member": "e⁻ + Sn(NH2) → Sn⁻ + NH2", "ωB97M-V": 1.91, "PBE0-D3(BJ)": 1.72, "r²SCAN-D4": 1.61, "B2GP-PLYP-D3(BJ)": 1.91, "CCSD(T)": 1.77}, {"member": "e⁻ + Sn(NH2)2 → Sn(NH2)⁻ + NH2", "ωB97M-V": 2.7, "PBE0-D3(BJ)": 2.5, "r²SCAN-D4": 2.39, "B2GP-PLYP-D3(BJ)": 2.7, "CCSD(T)": 2.63}, {"member": "e⁻ + Sn(NH2)3 → Sn(NH2)2⁻ + NH2", "ωB97M-V": 1.15, "PBE0-D3(BJ)": 1.12, "r²SCAN-D4": 1.09, "B2GP-PLYP-D3(BJ)": 1.11, "CCSD(T)": 1.1}, {"member": "e⁻ + Sn(NH2)4 → Sn(NH2)3⁻ + NH2", "ωB97M-V": 1.14, "PBE0-D3(BJ)": 1.1, "r²SCAN-D4": 0.94, "B2GP-PLYP-D3(BJ)": 1.09, "CCSD(T)": 1.13}], "agreement": {"margin": 0.05, "all methods": {"on_each_member's_sign": {"agree": 4, "disagree": 0}, "on_each_pair's_order": {"agree": 5, "disagree": 0, "too_close_to_tell": 1}}, "PBE0-D3(BJ) against ωB97M-V": {"on_each_member's_sign": {"agree": 4, "disagree": 0}, "on_each_pair's_order": {"agree": 5, "disagree": 0, "too_close_to_tell": 1}, "mean_difference": -0.115, "mean_absolute_difference_as_percent_of_the_mean_size": 6.7, "mean_absolute_difference_in_changes_between_members_as_percent_of_their_mean_size": 12.1}, "r²SCAN-D4 against ωB97M-V": {"on_each_member's_sign": {"agree": 4, "disagree": 0}, "on_each_pair's_order": {"agree": 5, "disagree": 0, "too_close_to_tell": 1}, "mean_difference": -0.217, "mean_absolute_difference_as_percent_of_the_mean_size": 12.6, "mean_absolute_difference_in_changes_between_members_as_percent_of_their_mean_size": 15.6}, "B2GP-PLYP-D3(BJ) against ωB97M-V": {"on_each_member's_sign": {"agree": 4, "disagree": 0}, "on_each_pair's_order": {"agree": 5, "disagree": 0, "too_close_to_tell": 1}, "mean_difference": -0.0225, "mean_absolute_difference_as_percent_of_the_mean_size": 1.3, "mean_absolute_difference_in_changes_between_members_as_percent_of_their_mean_size": 3.5}, "CCSD(T) against ωB97M-V": {"on_each_member's_sign": {"agree": 4, "disagree": 0}, "on_each_pair's_order": {"agree": 5, "disagree": 0, "too_close_to_tell": 1}, "mean_difference": -0.0675, "mean_absolute_difference_as_percent_of_the_mean_size": 3.9, "mean_absolute_difference_in_changes_between_members_as_percent_of_their_mean_size": 7.5}}}]}